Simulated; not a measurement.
{"step": "SiF4* → SiF3* + F*", "covered_by": "F*, 12 in the cell, or 12.3 a nm²", "face": "CsCl-type RuSi(110)", "about": "Part of a network of reactions for the thermal atomic layer deposition of RuSi on itself. The slab was cut from the crystal at rev-vdW-DF2's lattice (a = 2.931 Å), and is 6.3 Å thick, with its lowest 50% of atoms held and Ru and Si outermost. In rev-vdW-DF2 it had the lowest surface energy of 8 endings of 5 low-index faces that aren't polar, each in its smallest cell, at chemical potentials midway between those of the film's equilibria with its two neighbouring solids. In rev-vdW-DF2's tests of this slab with Cl, CO and an adatom, a finer k-mesh than the energies' moved an energy of adsorption by up to 0.03 eV (1.5%), a wider cell (where the site was the same) by 0.02 eV (1.1%), and more held layers by 0.04 eV (2.2%), where the percentages are of those energies' mean size. The film is taken to be this form of the crystal, though it may grow in another, or be amorphous.", "method": "Plane-wave PAW DFT in our DFT code. rev-vdW-DF2 made the structures and vibrations, from starts that learned potentials proposed, and r²SCAN+rVV10, optB88-vdW and RPBE are single points on those structures. optB88-vdW is close kin to rev-vdW-DF2, so their agreement shows little. RPBE has no dispersion, so it binds large fragments too weakly, to the slab and to each other. A star marks what is adsorbed. Energies are electronic, with no zero-point energy unless they say so. PET-MAD ran with D3 dispersion. The slab is Ru32Si32, with its lowest 32 atoms held, in a cell of 0.97 nm² by 25 Å, with a dipole correction. Its k-mesh is 2×2 shifted for structures and 3×3 for energies, which are extrapolated from a Gaussian smearing of 0.2 eV. Each energy had a search for lower electronic states. rev-vdW-DF2's also tested for a magnet, and the other methods have spin only where it found one. In a bond or a structure the slab's atoms are marked (s) and the layer's (l), and z is from the slab's highest atom under the layer alone. Atoms count as bonded within 1.22 times the sum of their covalent radii plus 0.1 Å, and hollows of different stacking aren't told apart. Wavenumbers are with the slab held still, so by the reduced mass the stretch of a bond to one of its atoms is too low, by up to about half where that atom is much the lighter. The layer is held still too, so the stretch of a heavy atom's bond to one of its light atoms can be several times too low. The layer's copies are spectators, and whatever the equation names is added to them. Every structure has that same count, which stay whole on the slab but are arranged anew, and its energy is taken against the layer alone, as its own search arranged it, which needn't be the lowest way. What is added can squeeze the spectators into the rest of a small cell, which can cost more than on a wide face at this coverage. Only a metal atom that is added, bare or in a complex, may bond to spectators, and not if one of its ligands is their like. Any other bond to one counts as another species, and so as another step. Whether such a layer would form, or last at a process's temperature, isn't tested here. Each reactant and product is at its lowest found, in a cell of its own with the whole layer. But SiF4* was sought by landing the free molecule, so a lower form may lie behind a barrier. A path may pass through such a form, and the values still count from the given one.", "the_layer_alone_in_rev-vdW-DF2": {"copies_by_their_bonds": {"F to 1 Si": 10, "F to 1 Ru and 1 Si": 2}, "it_rebuilds_the_face": "It moves atoms of the slab by up to about 1.7 Å."}, "search": "The learned potential PET-MAD began 18 scans and 40 guesses with the bonds half made, tried tops in 144 further arrangements of the spectators, and refined the lowest. DFT tried 2 of its lowest paths, and a lower one may exist. Moves between sites, of the spectators too, are taken to be faster than the step.", "known_errors": ["Against 15 barriers of small molecules on Ru, Rh, Ir and NiAl, derived from measurements (three are those of functionals that match molecular beams, one of them RPBE), the mean absolute error was 0.41 eV (46% of the mean size) in rev-vdW-DF2, 0.50 (55%) in r²SCAN+rVV10, 0.35 (39%) in optB88-vdW and 0.16 (18%) in RPBE. On average rev-vdW-DF2 put the 7 from the gas 0.56 eV (77%) too low, the 5 splittings on the surface 0.29 eV (31%) too low and the 3 recombinations 0.28 eV (22%) too high. In rev-vdW-DF2, 29 differences between them of over 0.2 eV (0.87 on average) were 58% off, and 86% had the right sign. So rev-vdW-DF2 missed our pass mark (0.2 eV and 25%, with differences under 50% off and 85% right in sign). RPBE met it. Trends between faces are barely tested. No measured case had a halogen, a precursor or a large ligand, or was on Mo or a silicide.", "That check is of clean faces. Among spectators only two values were checked, water's binding among O on Ru and CO's barrier to burning among O on Rh (with 0.44 of a layer, against the measured 0.5), and the mean absolute error was 0.18 eV (20% of the mean size) in rev-vdW-DF2, 0.33 (37%) in r²SCAN+rVV10, 0.18 (21%) in optB88-vdW and 0.27 (30%) in RPBE. These are too few for a pass.", "A lower arrangement may exist. A fragment that is no step's reactant has seldom had such a start.", "Of 161 random states and tops on covered faces, a search twice as long from another seed found one lower by over 0.1 eV for 29 (18%), by 1.12 eV at most, and only a higher one for 25. It found one for 1 of the 2 that had none.", "In 14 random cases with no spin in the narrower cells, VASP's r²SCAN+rVV10 gave the saddles' heights over their two ends within 0.008 eV of this program's on average (1.0% of their mean size), and 0.04 eV at worst."], "outcome": "The top is a saddle that was converged on DFT's forces, with a negative curvature along its mode. DFT relaxations from its two sides gave the structures before and after it. Those could stop at 0.05 eV/Å, so either may be a shelf and no true minimum.", "top_above_the_reactants_eV": {"covered": {"rev-vdW-DF2": 2.1, "r²SCAN+rVV10": 2.09, "optB88-vdW": 2.25, "RPBE": 2.75, "range": "0.66 eV, 29% of their mean size (0.16 eV without RPBE)"}, "clean": {"rev-vdW-DF2": 0.87, "r²SCAN+rVV10": 0.93, "optB88-vdW": 0.89, "RPBE": 1.3}}, "top_above_the_free_molecule_eV": {"covered": {"rev-vdW-DF2": 1.74, "r²SCAN+rVV10": 1.54, "optB88-vdW": 1.74, "RPBE": 3.0, "range": "1.46 eV, 73% of their mean size (0.20 eV without RPBE)", "signs": "agree"}, "clean": {"rev-vdW-DF2": 0.67, "r²SCAN+rVV10": 0.66, "optB88-vdW": 0.61, "RPBE": 1.4}}, "top_above_the_products_eV": {"covered": {"rev-vdW-DF2": 0.85, "r²SCAN+rVV10": 1.02, "optB88-vdW": 0.85, "RPBE": 0.66, "range": "0.36 eV, 43% of their mean size (0.17 eV without RPBE)"}, "clean": {"rev-vdW-DF2": 1.17, "r²SCAN+rVV10": 1.16, "optB88-vdW": 1.27, "RPBE": 1.37}}, "reaction_energy_eV": {"covered": {"r²SCAN+rVV10": 1.07, "optB88-vdW": 1.4, "RPBE": 2.09, "signs": "agree"}, "clean": {"rev-vdW-DF2": -0.3, "r²SCAN+rVV10": -0.22, "optB88-vdW": -0.38, "RPBE": -0.06}}, "rise_of_the_top_from_the_clean_face_eV": {"rev-vdW-DF2": 1.07, "r²SCAN+rVV10": 0.87, "optB88-vdW": 1.13, "RPBE": 1.6, "range": "0.73 eV, 63% of their mean size (0.26 eV without RPBE)", "signs": "agree"}, "rates": {"about": "By transition-state theory, at kT/h over the highest in free energy of the top and the two sides, with no tunnelling, diffusion or count of equivalent paths. Where two fragments meet, a constant is per site, and is to be multiplied by both coverages. The adsorbate's atoms vibrate harmonically on a rigid slab, with imaginary modes and those under 50 cm⁻¹ raised to that, which understates the entropy of what is loosely bound. They leave out the layer's own vibrations and the entropy of its arrangements.", "°C": [200, 300, 400], "forward": {"rev-vdW-DF2_zero_point_change_to_the_top_eV": -0.04, "rev-vdW-DF2_prefactor_over_the_top_at_300_°C_per_s": "3.4e+11", "log10_rate_constant_per_s": {"rev-vdW-DF2": [-10.4, -6.6, -3.9], "r²SCAN+rVV10": [-10.3, -6.5, -3.8], "optB88-vdW": [-12.1, -7.9, -5.0], "RPBE": [-17.4, -12.3, -8.8], "range": [7.1, 5.8, 5.0], "range_without_RPBE": [1.8, 1.4, 1.2]}}, "backward": {"rev-vdW-DF2_zero_point_change_to_the_top_eV": -0.02, "rev-vdW-DF2_prefactor_over_the_top_at_300_°C_per_s": "8.1e+12", "log10_rate_constant_per_s": {"rev-vdW-DF2": [4.0, 5.6, 6.7], "r²SCAN+rVV10": [2.2, 4.1, 5.4], "optB88-vdW": [4.1, 5.6, 6.7], "RPBE": [6.1, 7.3, 8.1], "range": [3.9, 3.2, 2.7], "range_without_RPBE": [1.9, 1.5, 1.3]}}, "from_the_gas": {"about": "Of an ideal gas that is trapped at every collision, and then either leaves or takes this step, on 15 sites a nm². It assumes a free way to where the path begins, which may be a ready hole in the layer, so the real chance may be orders of magnitude lower.", "collisions_per_site_and_s_at_10_Pa": [7900.0, 7200.0, 6600.0], "log10_chance_per_collision_if_the_way_in_is_free": {"rev-vdW-DF2": [-22.5, -19.1, -16.7], "r²SCAN+rVV10": [-20.3, -17.3, -15.1], "optB88-vdW": [-22.5, -19.1, -16.7], "RPBE": [-35.9, -30.2, -26.1], "range": [15.6, 12.9, 11.0], "range_without_RPBE": [2.2, 1.8, 1.6]}}}, "in_rev-vdW-DF2": {"apart": {"SiF4*": "no bond to the slab", "F*": "F to 1 Ru and 1 Si", "SiF3*": "Si to 1 Ru"}, "along_the_path": {"before": {"eV_against_the_top_on_the_structures_mesh": -2.13, "parting_F1–Si2_Å": 1.57, "bonded": "no bond to the slab"}, "top": {"eV_against_the_top_on_the_structures_mesh": 0.0, "parting_F1–Si2_Å": 1.88, "bonded": "F to 1 Si; Si to 1 Ru"}, "after": {"eV_against_the_top_on_the_structures_mesh": -0.84, "parting_F1–Si2_Å": 3.71, "bonded": "F to 1 Si; Si to 1 Ru"}}, "at_the_top": {"bonds_to_the_slab_Å": {"F1–Si(s)": [1.92], "Si2–Ru(s)": [2.8]}, "own_bonds_Å": {"F1–Si2": 1.88, "Si2–F3": 1.58, "Si2–F4": 1.63, "Si2–F5": 1.58}, "bader_charge_e": -0.45, "bader_charges_e": {"F1": -0.87, "Si2": 2.89, "F3": -0.82, "F4": -0.84, "F5": -0.82}, "work_function_eV": {"the_layer_alone": 6.83, "with_it": 6.97}, "wavenumbers_cm-1": "151i 30 70 122 133 152 251 293 301 314 391 417 750 850 943", "to_the_nearest_spectators_Å": ["F1–F(l) 2.56", "F1–F(l) 2.75", "Si2–F(l) 2.95"], "structure_Å": "F1 0.00 0.00 0.62; Si2 -0.25 1.73 1.29; F3 1.04 1.56 2.19; F4 -0.46 3.35 1.29; F5 -1.52 1.26 2.12; Si(s) -0.07 -0.28 -1.28; Ru(s) -0.76 2.13 -1.43; F(l) -2.44 -0.75 0.68; F(l) 2.56 -0.99 0.84; F(l) -2.89 1.81 -0.02"}}, "notes": ["The two faces' tops are bound in unlike ways, so their difference includes a change of path.", "In RPBE the reactant lies above the free molecule at this structure, so barriers and rates from that state mean little there."], "doubts": ["Some of these results are doubtful; see the notes after them."], "notes_on_the_results": {"doubts": ["SiF4*, with the layer, moves an atom of the slab by about 2.2 Å, so it doesn't simply lie on the face as that was cut.", "In rev-vdW-DF2 2 of 6 starts of SiF4* didn't stay as they were. The lowest of those moved an atom of the surface by 2.4 Å, 0.40 eV above the given state.", "F*, with the layer, moves an atom of the slab by about 2.26 Å, so it doesn't simply lie on the face as that was cut.", "SiF3*, with the layer, moves an atom of the slab by about 2.06 Å, so it doesn't simply lie on the face as that was cut.", "In rev-vdW-DF2 1 of 5 starts of SiF3* didn't stay as they were. The lowest of those moved an atom of the surface by 2.4 Å, 0.32 eV above the given state.", "The top, with the layer, moves an atom of the slab by about 2.11 Å, so it doesn't simply lie on the face as that was cut.", "The top is taken against the reactant's rearranged layer too."]}, "run_times": ["a search for a fragment's layers with the learned potential PET-MAD (84 atoms): 1,757 s on 16 vCPUs (AMD EPYC).", "anneals by molecular dynamics, and relaxations with a learned potential, and not DFT (76 atoms): 115 s on one shared H100.", "relaxations with a learned potential, and not DFT (76 atoms): 3 s on one shared H100.", "rev-vdW-DF2 relaxation of a slab in our DFT code, 5 runs (76 atoms): 64 to 122 s each on 16 vCPUs (AMD EPYC).", "rev-vdW-DF2 single point on a slab in our DFT code, with a search for lower electronic states, 6 runs (76 to 81 atoms): 17 to 651 s each on 16 vCPUs (AMD EPYC, Intel Xeon).", "a search for a fragment's poses with the learned potential PET-MAD (69 atoms): 775 s on 16 vCPUs (Intel Xeon).", "a search for a step's saddles with the learned potential PET-MAD, 2 runs (69 to 81 atoms): 1,242 to 1,995 s each on 16 vCPUs (AMD EPYC, Intel Xeon).", "a search for a fragment's poses among spectators with the learned potential PET-MAD (81 atoms): 739 s on 16 vCPUs (AMD EPYC).", "rev-vdW-DF2 search for a saddle and its ends in our DFT code, with the learned potential PET-MAD choosing the steps (81 atoms): 730 s on 16 vCPUs (AMD EPYC).", "r²SCAN+rVV10 single point on a slab in our DFT code, with a search for lower electronic states, 3 runs (76 to 81 atoms): 99 to 136 s each on 16 vCPUs (AMD EPYC).", "optB88-vdW single point on a slab in our DFT code, with a search for lower electronic states, 3 runs (76 to 81 atoms): 38 to 90 s each on 16 vCPUs (AMD EPYC, Intel Xeon).", "RPBE single point on a slab in our DFT code, with a search for lower electronic states, 3 runs (76 to 81 atoms): 21 to 44 s each on 16 vCPUs (AMD EPYC, Intel Xeon).", "rev-vdW-DF2 force constants of an adsorbate by finite differences in our DFT code (81 atoms): 304 s on 16 vCPUs (AMD EPYC)."]}